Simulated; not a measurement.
{"formula": "Na2Rh2US6", "space_group": "C2/m", "property": "magnetic ground state among collinear orders", "method": {"name": "r²SCAN", "program": "dft", "known_error": "On compounds of Ce, Yb and the actinides in our tests, it told rightly whether a magnet has a net moment or is an antiferromagnet in 29 of 41, and gave moments to 30 of 43 that have no magnetic order. Its competing phases and elements may have used any of our builds. Put on one zero, their energies agreed within 0.13 meV per atom in nine of ten, but about one magnetic run in fifty ended in another state."}, "notes": ["The moments are spins alone, and a site's is that within a sphere whose radius is about 0.4 of its atom's shortest bond.", "A label such as S1 counts that element's sites, in the structure's order.", "The values with spin–orbit coupling rest on a further run, with no atom moved and the spins started along c. All the others leave it out. A small change in an actinide's spin doesn't show that the coupling matters little.", "A partly filled 5f shell has several states in r²SCAN, and a calculation can end in one that is up to 0.1 eV per atom above the lowest, with another gap and another ranking of the magnetic orders.", "The moments on uranium are the spins alone, without the orbital moment, which opposes the spin and is usually as large or larger. The real moments on uranium, and their order, may be quite different, or they may vanish.", "r²SCAN puts the filled 5f levels of uranium too high and the empty ones too low, so the real gap may be much wider than r²SCAN's.", "The ground state's two gaps alone don't show whether spin–orbit coupling has inverted the bands."], "caution": "Some of these results are doubtful; see the notes after them.", "structure": {"cell": {"a": 6.072, "b": 10.864, "c": 7.13, "beta": 106.22}, "sites": [["Na", "4g", 0, 0.1594, 0], ["Rh", "4h", 0, 0.3342, 0.5], ["U", "2c", 0, 0, 0.5], ["S", "4i", 0.3008, 0, 0.2905], ["S", "8j", 0.2464, 0.1852, 0.705]], "relaxed_in": "r²SCAN", "starting_structure": "a calculated one from the Alexandria database"}, "values": {"magnetic_order": "antiferromagnetic", "kind_of_order_is_decided_in_this_method": true, "net_moment_μB_per_formula_unit": 0.0, "site_moments_μB": {"U": [1.72, -1.72], "S1": [0.03, -0.03]}, "with_spin_orbit": {"sizes_of_spin_moments_μB": {"U": 1.58}}, "without_it_on_the_same_k_points": {"sizes_of_spin_moments_μB": {"U": 1.72}}, "list_of_orders": [{"order": "the ground state's order (spins opposed in all of the U–U pairs at 6.12 Å, half at 6.19 Å and all at 7.13 Å)", "energy_meV_per_magnetic_atom": -9.7}, {"order": "spins opposed in all of the U–U pairs at 6.12 Å, half at 6.19 Å and none at 7.13 Å", "energy_meV_per_magnetic_atom": -9.6}, {"order": "spins opposed in none of the U–U pairs at 6.12 Å, all at 6.19 Å and all at 7.13 Å", "energy_meV_per_magnetic_atom": -1.8}, {"order": "spins opposed in none of the U–U pairs at 6.12 Å, all at 6.19 Å and none at 7.13 Å", "energy_meV_per_magnetic_atom": -1.7}, {"order": "parallel spins", "energy_meV_per_magnetic_atom": 0}]}, "ground_state": {"method": "r²SCAN", "program": "dft", "energy_above_hull_meV_per_atom": 28}, "notes_on_the_results": {"notes": ["By their coarse meshes of k-points, the list's energies can be several meV off.", "Spins are opposed in all of the U–U pairs at 6.07 Å and in half at 6.22 Å. The spins form alternating (1 1 −1) layers, 4.7 Å apart. With its spins parallel, the net moment is 2.00 μB per formula unit, which counts the spin outside the spheres too.", "This is the lowest state found from seven collinear starts. The list's distances and energies, per U, are from rougher runs with fewer k-points, on the structure relaxed from parallel spins. With the two compared states relaxed and with the full k-points, this state lies 9.0 meV per U below parallel spins. The list leaves out further states, from −0.2 up. In the list, the state at 0 is a metal."]}}